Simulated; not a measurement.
{"title": "Ca dissolved in Mo", "series": ["Ca in elemental metals, on the host's site", "Guests in Mo, on the host's site"], "method": "Plane-wave PAW DFT in our DFT code, in a neutral periodic cell of the ideal crystal, of fixed size, at 0 K, with no zero-point energy or spin–orbit coupling. The learned potential PET-OMat-S 1.0 proposed starting structures, and gives none of the values. r²SCAN relaxed them with quicker settings: a 2×2×2 k-mesh, a smearing of 0.2 eV, coarser grids, larger cores for a host's late metals, and plane waves that fade out around 390 eV. r²SCAN's energies are single points at those structures, on a 5×5×5 mesh (interpolated from a coarser one) with that cutoff at 450 eV and a search for lower electronic and magnetic states, and are extrapolated from a smearing of 0.1 eV to none. PBEsol, RPBE and optB86b-vdW gave single points on the coarse mesh, with spin only where r²SCAN has moments and with those structures stretched to each one's own lattice, and take r²SCAN's correction for the mesh.", "definitions": "A solution energy is that of putting one guest atom in the crystal, and is positive where that costs energy. The guest comes from face-centred cubic Ca. A removed host atom joins the host. A relaxation volume is by how much the defect would swell a free crystal, from the cell's pressure. The strain energy is roughly what that swelling would take off the solution energy, and hasn't been taken off. A route's highest saddle includes the making of any vacancy, and so is its activation energy in equilibrium, along its easiest direction. Routes and sites that aren't listed aren't compared, and may be lower.", "known_errors": "These solution energies haven't been checked against measurements. In metals, solutes' activation energies by vacancies were on average 6% off the measured ones, and their differences 74%. That misses our mark for the differences. In tests, a final mesh 1.6 times as dense moved 9 solution energies by 0.03 eV on average (0.9% of their size, and 0.06 eV at most). Cells of twice the size moved 15 solution energies by 0.05 eV on average (1.4% of their size, and 0.19 eV at most). VASP in our DFT code's place moved 9 solution energies by 0.01 eV on average (0.3% of their size, and 0.03 eV at most).", "host": {"name": "Mo", "structure": "body-centred cubic", "space_group": "Im-3m (229)", "r²SCAN lattice constants, Å": [3.151, 3.151, 3.151], "r²SCAN bulk modulus, GPa": 273, "supercell": "108 sites, at least 13.37 Å from their images"}, "sites": {"on the Mo site": {"solution energy, eV": {"r²SCAN": 2.82, "PBEsol": 2.55, "RPBE": 2.78, "optB86b-vdW": 2.38}, "agreement": "r²SCAN, PBEsol, RPBE and optB86b-vdW put it from 2.38 to 2.82 eV, a spread of 16% of r²SCAN's value.", "in r²SCAN": {"guest's nearest atoms' distances, Å": {"Mo": [2.81, 2.81, 2.81, 2.81, 2.81, 2.81, 2.81, 2.81, 3.17, 3.17, 3.17, 3.17, 3.17, 3.18]}, "guest's Bader charge, e": 1.05, "guest's Bader volume, Å³": 10.5, "guest's moment, μB": 0.0, "relaxation volume, Å³": 5.8, "those distances in the perfect crystal, Å": {"Mo": [2.73, 2.73, 2.73, 2.73, 2.73, 2.73, 2.73, 2.73, 3.15, 3.15, 3.15, 3.15, 3.15, 3.15]}, "guest's distance from the site, Å": 0.0, "largest move of a host atom, Å": 0.08, "strain energy of the fixed cell, eV": 0.02, "atoms around the guest (x y z from it, Å)": "Mo 1.62 1.62 1.62; Mo 1.62 1.62 -1.62; Mo 1.62 -1.62 1.62; Mo -1.62 1.62 1.62; Mo -1.62 1.62 -1.62; Mo 1.62 -1.62 -1.62; Mo -1.62 -1.62 1.62; Mo -1.62 -1.62 -1.62; Mo 3.17 0.00 0.00; Mo 0.00 0.00 3.17; Mo -3.17 0.00 0.00; Mo 0.00 0.00 -3.17; Mo 0.00 3.17 0.00; Mo 0.00 -3.18 0.00"}}}, "compared": {"each route's highest saddle over the guest on its lowest site, eV": {"by vacancies": {"r²SCAN": 4.14, "PBEsol": 3.99, "RPBE": 3.7, "optB86b-vdW": 3.86}}}, "run_times": ["r²SCAN relaxation of the perfect supercell, in our DFT code (108 atoms): 127 s on 16 vCPUs (AMD EPYC).", "r²SCAN single points at the full cutoff, on the fine mesh with a search for lower electronic states, and on the coarse mesh, in our DFT code (108 atoms): 882 s on 16 vCPUs (AMD EPYC).", "single points in PBEsol, RPBE, optB86b-vdW, in our DFT code (108 atoms): 174 s on 8 vCPUs (AMD EPYC).", "relaxations of a reference crystal or molecule in each functional, in our DFT code, 4 runs (1 to 4 atoms): 5 to 19 s each on 8 vCPUs (AMD EPYC, Intel Xeon 6975P-C).", "a search for single sites' forms with the learned potential PET-OMat-S 1.0, which only proposes structures (108 atoms): 48 s on 4 vCPUs (AMD EPYC).", "r²SCAN relaxations of one site, in our DFT code (108 atoms): 155 s on 8 vCPUs (AMD EPYC 9755).", "r²SCAN single points at the full cutoff, on the fine mesh with a search for lower electronic states, and on the coarse mesh, in our DFT code (108 atoms): 63 s on one H100.", "single points in PBEsol, RPBE, optB86b-vdW, in our DFT code (108 atoms): 17 s on one H100."]}